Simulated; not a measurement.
{"formula": "CaGa2Se4", "space_group": "Cccm", "property": "electric field gradients and quadrupole couplings", "method": {"name": "r²SCAN+rVV10", "program": "dft", "known_error": "In our tests on 74 crystals, 83 quadrupole couplings of various elements lay typically 10% from the measured ones, and within 25% four times in five, though small ones can be far off."}, "notes": ["The gradients are for atoms at rest. Vzz is the tensor's principal value of largest size. A coupling is the size of eQVzz/h, for the isotope's tabulated quadrupole moment Q (Stone, IAEA, INDC(NDS)-0833, 2021). A site's number counts its element's sites in the structure's order.", "The remaining notes are on the crystal's structure and ground state.", "The gap in r²SCAN+rVV10 is typically 20 to 30% too narrow, by our tests."], "caution": "Some of these results are doubtful; see the notes after them.", "structure": {"cell": {"a": 6.252, "b": 10.542, "c": 10.581}, "sites": [["Ca", "4a", 0, 0, 0.25], ["Ga", "8l", 0.0018, 0.2639, 0], ["Se", "8k", 0.25, 0.25, 0.1746], ["Se", "8l", 0.2296, 0.9236, 0]], "relaxed_in": "r²SCAN+rVV10", "starting_structure": "a calculated one from the Alexandria database"}, "values": {"sites": {"Ca": {"Vzz_1e21_V_per_m2": 0.95, "asymmetry": 0.89, "isotope": "43Ca", "quadrupole_coupling_size_MHz": 0.936, "highest_NQR_line_MHz": 0.183}, "Ga": {"Vzz_1e21_V_per_m2": -2.42, "asymmetry": 0.59, "Vzz_axis": "at 23° to its shortest bond (to Se)", "isotope": "69Ga", "quadrupole_coupling_size_MHz": 9.99, "highest_NQR_line_MHz": 5.27}, "Se1": {"Vzz_1e21_V_per_m2": -20.3, "asymmetry": 0.43}, "Se2": {"Vzz_1e21_V_per_m2": -20.2, "asymmetry": 0.55}}}, "ground_state": {"method": "r²SCAN+rVV10", "program": "dft", "energy_above_hull_meV_per_atom": 10, "magnetic_order": "none"}, "notes_on_the_results": {"notes": ["By Löwdin's projections, Ga's p orbital along the axis of Vzz holds 0.57 electrons, and the two across it 0.58 each on average. These counts move charge from anions to cations, so they compare only between sites with like neighbours, and to about 0.03 electron. In our tests an imbalance of under 0.2 electron followed the gradient poorly.", "Where the asymmetry is near 1, Vzz's sign and axis say little.", "The remaining notes are on the crystal's structure and ground state.", "The crystal lies 10 meV per atom above another structure of this formula, a measured one (COD 1537523) in space group Fddd."]}, "run_times": {"this_property": ["r²SCAN+rVV10 single point with electric field gradients (14 atoms, 108 k-points): 26 s on 4 vCPUs (AMD EPYC).", "r²SCAN+rVV10 single point (14 atoms, 108 k-points): 35 s on 4 vCPUs (AMD EPYC).", "Together these used 4.1 vCPU-minutes."]}}